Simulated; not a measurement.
{"title": "Ga(CH₃)₃(g) → Ga(CH₃)₂* + CH₃*, at two bonded surface atoms (bare Ga and bare P) on GaP(110)", "sort": "dissociative adsorption", "process": "epitaxy on GaP from the vapour, or its doping, pretreatment or contamination", "equation": "Ga(CH₃)₃(g) → Ga(CH₃)₂* + CH₃*", "surface": "GaP(110): unreconstructed, and the face of cleavage rather than the usual one of growth. It is clean. The site is two bonded surface atoms (Ga and P), which are bare. In the equation, * marks a group on the surface.", "molecules": ["trimethylgallium"], "series": [{"series": "dissociative adsorption, as the crystal changes (reaction: Ga(CH₃)₃(g) → Ga(CH₃)₂* + CH₃*; face: (110); cover of the other sites: none; site: two bonded surface atoms)", "what_changes": "the crystal", "here": "GaP, at two bonded surface atoms (bare Ga and bare P)"}, {"series": "dissociative adsorption, as the face changes (reaction: Ga(CH₃)₃(g) → Ga(CH₃)₂* + CH₃*; crystal: GaP; cover of the other sites: none)", "what_changes": "the face", "here": "(110), at two bonded surface atoms (bare Ga and bare P)"}, {"series": "dissociative adsorption, as the reaction changes (crystal: GaP; face: (110); cover of the other sites: none; at two bonded surface atoms (bare Ga and bare P))", "what_changes": "the reaction", "here": "Ga(CH₃)₃(g) → Ga(CH₃)₂* + CH₃*"}], "method": {"slab": "The slab has 5 atomic layers, and was built at the bulk's r²SCAN+rVV10 lattice constants. Its lowest layer is held, as is the underside's ending of H. The top's reconstruction and cover were chosen, and weren't tested against others. For this record DFT relaxed all but the 24 held atoms of the slab's 72 (Ga₃₀P₃₀H₁₂), in a periodic cell of 11.53 by 10.87 Å at 90° (1.25 nm²) that is 27.5 Å high. Any DFT that went into making the slab beforehand, as for its lattice constants, was done in our DFT code, another plane-wave PAW code.", "dft": "Plane-wave PAW DFT in VASP 6.6.1, with a cutoff of 500 eV, a 2×2 mesh of k-points shifted from Γ by 0.5 and 0.5 of a step, Gaussian smearing of 0.02 eV and a dipole correction. Each gas is one molecule in a box, at the same cutoff. The PAW datasets are VASP's C_GW_new, Ga_d, H_GW and P_h, whose projectors are applied in real space on slabs. Structures were converged on r²SCAN+rVV10's own forces, to 0.03 eV/Å unless a doubt says otherwise, by our optimiser, in which a learned potential only chooses the next point. Each energy is then a single point from a fresh start, with its total moment held at a whole number. Where a closed shell on a slab had orbitals that polarise easily, or a narrow gap, a start with opposed moments was tried too, and a triplet if that won, if the gap was narrow or, in r²SCAN+rVV10, if one atom had filled and empty levels close together. A molecule with a small gap was tried at other total moments. Other methods began from r²SCAN+rVV10's moments, and on a slab kept an open shell's total. The lowest state is given, and that search can miss a lower one. The values in HSE06-D3(BJ), rev-vdW-DF2 and RPBE are such single points on r²SCAN+rVV10's structures, and not those methods' own minima or saddles. RPBE has no dispersion term, so can put a state that dispersion binds, as it does a large adsorbed molecule, far too high. Short launches in RPBE start each run, seed its spins, and print the charges of r²SCAN+rVV10's orbitals, which they then hold still. Their energies and forces, of which VASP can warn, aren't used.", "search": "Paths were searched with the potential PET-MAD (PET-MAD-S 1.6, learned from r²SCAN without spin), with D3(BJ) added. From 2 choices of reacting atoms it relaxed 99 poses with the bonds half made, tried to climb from 16 of them to saddles, and drove the bonds from 10 other starts, and found 4 paths, repeats included. The choices were of these sorts: Ga(CH₃)₂ goes to the Ga atom and CH₃ to the P atom; Ga(CH₃)₂ goes to the P atom and CH₃ to the Ga atom. One of the lowest paths was then tried in DFT. A lower path, or another reaction altogether, may exist. Any barrier between the gas and the path's start wasn't searched for in DFT.", "zero_point_terms": "They are harmonic, from the vibrations of 19 atoms at and around the reacting bonds, with all the others held. Each is for r²SCAN+rVV10's own states, and needn't suit a method whose value is between others. DFT's are from central differences of 0.03 Å, which soften the turning of an X–H, so that a free H₂'s or HF's reads up to about 200i cm⁻¹. "}, "known_errors": ["This sort of step missed our check against measurements. Against 3 measured activation energies of hydrides' and HCl's sticking on Si(001) and Ge(001), with zero-point terms added and the lowest of our mechanisms for each, r²SCAN+rVV10 was off by 0.33 eV on average (98% of their mean size), and too low in each. On the same structures the error was 0.26 eV (77%) in HSE06-D3(BJ), 0.21 eV (62%) in rev-vdW-DF2, 0.19 eV (57%) in RPBE. An apparent activation energy of sticking is only a rough measure of the saddle's energy from the gas. These checks, and any counts of repeated searches, are from calculations in our DFT code, another code. On our DFT code's structures for 81 cases, VASP's barriers and energies differed from that code's by a mean 0.016 eV in r²SCAN+rVV10 (1.4% of their mean size), by 0.009 eV or less in HSE06-D3(BJ) and RPBE (under 1%), and by 0.031 eV in rev-vdW-DF2 (3%). In the 38 quickest of 64 cases that were repeated whole, r²SCAN+rVV10's values differed by a median 0.013 eV (1%). But three of those searches ended with another path or site, and had values up to fourfold, or 1.5 eV, apart.", "In 94 random steps of this kind, a second search with two to four times the tries found a path more than 0.1 eV lower, or one with no barrier, in 6, where barriers averaged 1.0 eV. Six slower ones hadn't ended, and neither search can find a mechanism that wasn't among its routes.", "In our DFT code, a finer k-mesh moved barriers and reaction energies by under 0.01 eV on average (under 1%), and by 0.17 eV at most.", "Energies are electronic ones, extrapolated to no smearing, with no zero-point, thermal or entropy terms and no spin–orbit coupling. They hold for this slab and coverage, and the slab's size wasn't varied for this case."], "reacting_bonds": {"site_and_mechanism": "Ga(CH₃)₂ goes to the P atom and CH₃ to the Ga atom", "bonds_to_form": ["Ga73–P2", "C74–Ga5"], "bonds_to_break": ["Ga73–C74"]}, "outcome": "No barrier was found along this path. DFT followed it downhill to the reacted state. It starts 0.37 eV below the reactants apart, with the gas's nearest atom 3.2 Å from one of the surface's. The gas can also stay whole, as the adsorbed complex, and the barrier from that is unknown.", "values": [{"quantity": "barrier from the path's start to its end", "definition": "No saddle was found, in r²SCAN+rVV10. The other methods didn't test that.", "eV": {"r²SCAN+rVV10": 0.0}}, {"quantity": "adsorption energy", "definition": "The energy of the adsorbed complex less that of the reactants apart. It's negative where the gas binds, before it reacts. Only places near the reacting sites were searched.", "eV": {"r²SCAN+rVV10": -1.14, "HSE06-D3(BJ)": -1.26, "rev-vdW-DF2": -0.94, "RPBE": 0.15}, "agreement": "The slab's 3 methods with dispersion agree on the sign, and span 0.32 eV, or 28% of r²SCAN+rVV10's value. RPBE, without dispersion, has the opposite sign to r²SCAN+rVV10.", "zero_point_term_to_add_eV": {"r²SCAN+rVV10": 0.04}}, {"quantity": "reaction energy", "definition": "The energy of the path's end less that of the reactants apart. It's negative where the step releases energy. The product is the minimum in which this path ends, and may not be the lowest.", "eV": {"r²SCAN+rVV10": -1.5, "HSE06-D3(BJ)": -1.68, "rev-vdW-DF2": -1.33, "RPBE": -0.38}, "agreement": "The slab's 3 methods with dispersion agree on the sign, and span 0.35 eV, or 23% of r²SCAN+rVV10's value. RPBE, without dispersion, has the same sign as r²SCAN+rVV10.", "zero_point_term_to_add_eV": {"r²SCAN+rVV10": 0.05}}, {"quantity": "reaction energy to the lowest product found", "definition": "The same equation's energy, to the lowest product of a separate search over sites and conformers, which a learned potential proposed and DFT relaxed. No path to that product was calculated. This case's series take this value. Its route or site, before it relaxed: Ga(CH₃)₂ goes to the P atom and CH₃ to the Ga atom. In it P2 is bonded to Ga4, Ga73, Ga14 and Ga5; Ga5 is bonded to C74, P3, P17 and P2; Ga73 is bonded to C82, C78 and P2; C74 is bonded to H75, H77, H76 and Ga5. It's the lower of the two in r²SCAN+rVV10, but in RPBE the product of the plain reaction energy lies lower.", "eV": {"r²SCAN+rVV10": -1.6, "HSE06-D3(BJ)": -1.79, "rev-vdW-DF2": -1.4, "RPBE": -0.25}, "agreement": "The slab's 3 methods with dispersion agree on the sign, and span 0.39 eV, or 24% of r²SCAN+rVV10's value. RPBE, without dispersion, has the same sign as r²SCAN+rVV10."}], "notes": ["HSE06-D3(BJ)'s exact exchange is on VASP's coarser grid (PRECFOCK = Fast). "], "states": {"about": "All of these are r²SCAN+rVV10's, unless a key names another method. An atom's number is its place in the cell, and a bonded neighbour is any atom within about 1.3 times the sum of the covalent radii, which at a saddle can be a mere contact. Energies count from the surface before the step, with any arriving gas far away. A slab's gap and edges are those of the whole thin slab at its k-points, surface states and underside included, so they aren't the material's own. Those points omit Γ, so they can overstate even the slab's gap, and serve only to compare states. Where a molecule has no bound empty level, its LUMO is a state of its box. The dipole is the whole cell's, and is positive where its positive end is on top. Bader's charges are from VASP's smooth valence density, in basins that critic2 found, and in tests lay up to 0.23 e from those of our DFT code (about 6% of Si's, and 10% of H's). ", "in_order": [{"state": "the surface before the step", "is": "a minimum", "bonded_neighbours_Å": {"P2": "Ga5 2.31, Ga4 2.31, Ga14 2.37", "Ga5": "P2 2.31, P3 2.31, P17 2.32"}, "bader_charges_e": {"P2": -0.76, "Ga5": 0.8}, "gap_eV": {"r²SCAN+rVV10": 1.87, "HSE06-D3(BJ)": 2.34}, "band_edges_from_the_vacuum_eV": {"r²SCAN+rVV10": {"highest_filled": -5.79, "lowest_empty": -3.92}, "HSE06-D3(BJ)": {"highest_filled": -6.03, "lowest_empty": -3.69}}, "dipole_e_Å": -0.24}, {"state": "the arriving gas", "is": "a molecule of GaC₃H₉", "lengths_Å": {"Ga73–C74": 1.96}, "bonded_neighbours_Å": {"Ga73": "C82 1.96, C78 1.96, C74 1.96", "C74": "H77 1.09, H76 1.09, H75 1.10, Ga73 1.96"}, "bader_charges_e": {"Ga73": 1.26, "C74": -0.36}, "homo_lumo_gap_eV": {"r²SCAN+rVV10": 5.42, "HSE06-D3(BJ)": 6.16}}, {"state": "the adsorbed complex", "is": "a minimum off the path, the lowest that was found with the gas whole, which may lie at another site", "energy_eV": -1.14, "lengths_Å": {"Ga73–C74": 1.97, "Ga73–P2": 2.55, "H79–Ga10": 2.15}, "bonded_neighbours_Å": {"P2": "Ga5 2.32, Ga4 2.33, Ga14 2.39, Ga73 2.55", "Ga10": "P7 2.32, P8 2.33, P22 2.35", "Ga73": "C74 1.97, C82 2.01, C78 2.02, P2 2.55", "C74": "H77 1.09, H75 1.09, H76 1.09, Ga73 1.97", "H79": "C78 1.10"}, "bader_charges_e": {"P2": -0.86, "Ga10": 0.87, "Ga73": 1.23, "C74": -0.36, "H79": -0.05, "sum over the atoms from the gas": -0.08}, "gap_eV": {"r²SCAN+rVV10": 1.93, "HSE06-D3(BJ)": 2.41}, "dipole_e_Å": -0.19}, {"state": "the path's start", "is": "no minimum, but the point from which DFT's free relaxation began, as the potential's search placed it", "energy_eV": -0.37, "lengths_Å": {"Ga73–P2": 3.91, "C74–Ga5": 3.56, "Ga73–C74": 1.97}}, {"state": "the path's end", "is": "a minimum", "energy_eV": -1.5, "lengths_Å": {"Ga73–P2": 2.33, "C74–Ga5": 1.97, "Ga73–C74": 3.96}, "bonded_neighbours_Å": {"P2": "Ga4 2.32, Ga73 2.33, Ga14 2.36, Ga5 2.45", "Ga5": "C74 1.97, P3 2.36, P17 2.37, P2 2.45", "Ga73": "C82 1.95, C78 1.96, P2 2.33", "C74": "H77 1.09, H76 1.09, H75 1.10, Ga5 1.97"}, "bader_charges_e": {"P2": -0.92, "Ga5": 0.99, "Ga73": 1.14, "C74": -0.35, "sum over the atoms from the gas": 0.03}, "gap_eV": {"r²SCAN+rVV10": 1.86, "HSE06-D3(BJ)": 2.34}, "dipole_e_Å": 0.11}]}, "structures": {"about": "Positions in Å of the reacting groups and the atoms that hold them, with the vacuum along +z. The slab is periodic in its plane, so two bonded atoms may be printed a cell apart. The minima and saddles are r²SCAN+rVV10's.", "the path's start": "P2 3.88 1.16 15.20; P3 7.72 1.14 15.18; Ga4 1.95 2.29 14.60; Ga5 5.80 2.31 14.60; Ga14 3.87 -0.04 13.14; P17 5.79 4.03 13.05; Ga73 5.10 2.46 18.68; C74 6.25 3.81 17.81; H75 6.54 4.52 18.59; H76 7.18 3.40 17.40; H77 5.74 4.40 17.04; C78 5.95 0.95 19.60; H79 6.25 1.31 20.60; H80 5.28 0.11 19.75; H81 6.86 0.61 19.10; C82 3.19 2.83 18.90; H83 2.85 3.69 18.31; H84 2.57 1.96 18.66; H85 3.00 3.07 19.96", "the path's end": "P2 3.87 1.33 14.92; P3 7.69 1.13 15.17; Ga4 1.81 2.33 14.55; Ga5 5.91 2.69 15.08; Ga14 3.87 -0.10 13.03; P17 5.78 3.98 13.10; Ga73 3.85 0.15 16.92; C74 5.72 3.63 16.80; H75 5.77 2.90 17.61; H76 6.54 4.35 16.93; H77 4.77 4.18 16.86; C78 5.26 -1.18 17.19; H79 5.78 -0.99 18.13; H80 4.82 -2.18 17.25; H81 6.01 -1.15 16.39; C82 2.51 0.67 18.24; H83 2.37 1.75 18.24; H84 1.55 0.22 17.98; H85 2.80 0.35 19.25"}, "run_times": ["relaxations with the learned potential PET-MAD and D3(BJ) (72 atoms): 32 s on 8 vCPUs (AMD EPYC).", "search for the step's paths with the learned potential PET-MAD and D3(BJ) (85 atoms): 1,857 s on 16 vCPUs (AMD EPYC).", "r²SCAN+rVV10 relaxation in VASP, with the learned potential PET-MAD choosing the steps, 7 runs (72 to 85 atoms): 583 to 1,854 s each on 32 vCPUs (AMD EPYC, Intel Xeon).", "r²SCAN+rVV10 single point in VASP, after a rough start in RPBE, 9 runs (72 to 85 atoms): 468 to 1,235 s each on 32 vCPUs (AMD EPYC, Intel Xeon).", "r²SCAN+rVV10 relaxation of a molecule in VASP, with the learned potential PET-MAD choosing the steps (13 atoms): 2,818 s on 8 vCPUs (AMD EPYC).", "r²SCAN+rVV10 single point of a molecule in VASP, after a rough start in RPBE (13 atoms): 246 s on 8 vCPUs (AMD EPYC).", "r²SCAN+rVV10 search for saddles and their ends in VASP, with the learned potential PET-MAD choosing the steps (85 atoms): 3,959 s on 32 vCPUs (AMD EPYC).", "rev-vdW-DF2 single point of a molecule in VASP, after a rough start in RPBE (13 atoms): 126 s on 8 vCPUs (AMD EPYC).", "RPBE single point of a molecule in VASP, after a rough start in RPBE (13 atoms): 67 s on 8 vCPUs (AMD EPYC).", "HSE06-D3(BJ) single point of a molecule in VASP, after a rough start in RPBE (13 atoms): 92 s on 8 vCPUs (AMD EPYC).", "rev-vdW-DF2 single point in VASP, after a rough start in RPBE, 4 runs (72 to 85 atoms): 265 to 367 s each on 32 vCPUs (AMD EPYC, Intel Xeon).", "RPBE single point in VASP, after a rough start in RPBE, 4 runs (72 to 85 atoms): 195 to 346 s each on 32 vCPUs (AMD EPYC).", "HSE06-D3(BJ) single point in VASP, after a rough start in RPBE, 4 runs (72 to 85 atoms): 1,952 to 3,657 s each on 32 vCPUs (AMD EPYC, Intel Xeon).", "r²SCAN+rVV10 force constants by finite differences in VASP, 3 runs (72 to 85 atoms): 5,580 to 18,099 s each on 32 vCPUs (AMD EPYC).", "r²SCAN+rVV10 force constants by finite differences in VASP (13 atoms): 5,140 s on 8 vCPUs (Intel Xeon).", "search for the lowest product with the learned potential PET-MAD and D3(BJ) (85 atoms): 321 s on 16 vCPUs (AMD EPYC)."]}